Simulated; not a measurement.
{"series": "A metal's adatom takes a ligand from the terrace and desorbs (the metal and its face: Au on Au(111); the atoms of that element that it already has: 0; its other ligands, which are O atoms: 0; the atoms of that element on the cell's terrace: 1)", "what_changes": "the element that it takes", "about": "These values are gathered from the members' own records, and the series may have further members that aren't given here. A pair of members is compared in the methods that have both. The methods disagree on it if two put it in opposite orders, each by more than any stated margin, and it's otherwise too close to tell if one is within that margin. Signs are counted likewise. A percentage is null where the mean size is within the margin. Agreement between methods doesn't show that they're right.", "quantities": [{"quantity": "the barrier to the ligand's uptake, from the lowest earlier minimum, in eV", "methods_and_checks": ["Plane-wave PAW DFT on slabs in the DFT code, with no zero-point terms. A learned potential proposed the structures, r²SCAN+rVV10 converged them, and any other method is a single point on those. This sort of step hasn't been checked against measurements. In a related check of 14 measured bonds of H, O, Cl and I atoms to metals, r²SCAN+rVV10 overbound by a mean 12% (28% in the four with a halogen), where RPBE erred by 5%. RPBE has no dispersion term, so can put a state that dispersion binds, as it does a large adsorbed molecule, far too high. The methods' agreement is therefore also counted without it. Each member's path starts from just one arrangement. So a difference of several tenths of an eV, or as much as a barrier itself, may only reflect the side from which the ligand comes, or a missed path."], "members": [{"member": "F", "note": "Its own record lists a doubt. Its saddle is very loose, or another motion's. The barrier's saddle is that of the approach across the terrace, with the new bond's atoms still 3.6 Å apart. Its path ends 0.16 eV above the lowest adsorbed product found. The new bond forms over another saddle than the barrier's, which r²SCAN+rVV10 puts at +0.06 eV from the surface before the step.", "r²SCAN+rVV10": 0.08, "rev-vdW-DF2": 0.09, "RPBE": 0.09}, {"member": "Cl", "note": "Its own record lists a doubt. Its saddle is very loose, or another motion's. The barrier's saddle is that of the approach across the terrace, with the new bond's atoms still 5.9 Å apart. The new bond forms over another saddle than the barrier's, which r²SCAN+rVV10 puts at +0.04 eV from the surface before the step.", "r²SCAN+rVV10": 0.09, "rev-vdW-DF2": 0.05, "RPBE": 0.01}, {"member": "Br", "note": "Its own record lists a doubt. Its saddle is very loose, or another motion's. The barrier's saddle is that of the approach across the terrace, with the new bond's atoms still 3.9 Å apart. The barrier counts from before a move of 1.7 Å to the path's start, whose own saddle wasn't located.", "r²SCAN+rVV10": 0.0, "rev-vdW-DF2": -0.01, "RPBE": -0.03}], "agreement": {"margin": 0.03, "all methods but RPBE": {"on_each_member's_sign": {"agree": 2, "disagree": 0, "too_close_to_tell": 1}, "on_each_pair's_order": {"agree": 2, "disagree": 0, "too_close_to_tell": 1}}, "all methods": {"on_each_member's_sign": {"agree": 1, "disagree": 0, "too_close_to_tell": 2}, "on_each_pair's_order": {"agree": 2, "disagree": 0, "too_close_to_tell": 1}}, "rev-vdW-DF2 against r²SCAN+rVV10": {"on_each_member's_sign": {"agree": 2, "disagree": 0, "too_close_to_tell": 1}, "on_each_pair's_order": {"agree": 2, "disagree": 0, "too_close_to_tell": 1}, "mean_difference": -0.0133, "mean_absolute_difference_as_percent_of_the_mean_size": 35.3, "mean_absolute_difference_in_changes_between_members_as_percent_of_their_mean_size": 55.6}, "RPBE against r²SCAN+rVV10": {"on_each_member's_sign": {"agree": 1, "disagree": 0, "too_close_to_tell": 2}, "on_each_pair's_order": {"agree": 2, "disagree": 0, "too_close_to_tell": 1}, "mean_difference": -0.0333, "mean_absolute_difference_as_percent_of_the_mean_size": 70.6, "mean_absolute_difference_in_changes_between_members_as_percent_of_their_mean_size": 100.0}}}, {"quantity": "the reaction energy of the ligand's uptake, to the lowest adsorbed product found, in eV", "methods_and_checks": ["Plane-wave PAW DFT on slabs in the DFT code, with no zero-point terms. A learned potential proposed the structures, r²SCAN+rVV10 converged them, and any other method is a single point on those. This sort of step hasn't been checked against measurements. In a related check of 14 measured bonds of H, O, Cl and I atoms to metals, r²SCAN+rVV10 overbound by a mean 12% (28% in the four with a halogen), where RPBE erred by 5%. RPBE has no dispersion term, so can put a state that dispersion binds, as it does a large adsorbed molecule, far too high. The methods' agreement is therefore also counted without it."], "members": [{"member": "F", "note": "Its own record lists a doubt.", "r²SCAN+rVV10": -0.25, "rev-vdW-DF2": -0.38, "RPBE": -0.66}, {"member": "Cl", "note": "Its own record lists a doubt.", "RPBE": -0.3}, {"member": "Br", "note": "Its own record lists a doubt.", "r²SCAN+rVV10": -0.26, "rev-vdW-DF2": -0.25, "RPBE": -0.32}]}, {"quantity": "the desorption energy of the lowest adsorbed product found, in eV", "methods_and_checks": ["Plane-wave PAW DFT on slabs in the DFT code, with no zero-point terms. A learned potential proposed the structures, r²SCAN+rVV10 converged them, and any other method is a single point on those. This sort of step hasn't been checked against measurements. In a related check of 14 measured bonds of H, O, Cl and I atoms to metals, r²SCAN+rVV10 overbound by a mean 12% (28% in the four with a halogen), where RPBE erred by 5%. RPBE has no dispersion term, so can put a state that dispersion binds, as it does a large adsorbed molecule, far too high. The methods' agreement is therefore also counted without it."], "members": [{"member": "F", "note": "Its own record lists a doubt.", "r²SCAN+rVV10": 2.97, "rev-vdW-DF2": 2.57, "RPBE": 1.82}, {"member": "Cl", "note": "Its own record lists a doubt.", "r²SCAN+rVV10": 2.76, "rev-vdW-DF2": 2.25}, {"member": "Br", "note": "Its own record lists a doubt.", "r²SCAN+rVV10": 2.84, "rev-vdW-DF2": 2.33, "RPBE": 1.2}]}, {"quantity": "the reaction energy, to the product in the gas, in eV", "methods_and_checks": ["Plane-wave PAW DFT on slabs in the DFT code, with no zero-point terms. A learned potential proposed the structures, r²SCAN+rVV10 converged them, and any other method is a single point on those. This sort of step hasn't been checked against measurements. In a related check of 14 measured bonds of H, O, Cl and I atoms to metals, r²SCAN+rVV10 overbound by a mean 12% (28% in the four with a halogen), where RPBE erred by 5%. RPBE has no dispersion term, so can put a state that dispersion binds, as it does a large adsorbed molecule, far too high. The methods' agreement is therefore also counted without it."], "members": [{"member": "F", "note": "Its own record lists a doubt.", "r²SCAN+rVV10": 2.73, "rev-vdW-DF2": 2.19, "RPBE": 1.16}, {"member": "Cl", "note": "Its own record lists a doubt.", "r²SCAN+rVV10": 2.55, "rev-vdW-DF2": 2.04, "RPBE": 0.87}, {"member": "Br", "note": "Its own record lists a doubt.", "r²SCAN+rVV10": 2.58, "rev-vdW-DF2": 2.08, "RPBE": 0.88}], "agreement": {"margin": 0.03, "all methods but RPBE": {"on_each_member's_sign": {"agree": 3, "disagree": 0}, "on_each_pair's_order": {"agree": 2, "disagree": 0, "too_close_to_tell": 1}}, "all methods": {"on_each_member's_sign": {"agree": 3, "disagree": 0}, "on_each_pair's_order": {"agree": 2, "disagree": 0, "too_close_to_tell": 1}}, "rev-vdW-DF2 against r²SCAN+rVV10": {"on_each_member's_sign": {"agree": 3, "disagree": 0}, "on_each_pair's_order": {"agree": 2, "disagree": 0, "too_close_to_tell": 1}, "mean_difference": -0.517, "mean_absolute_difference_as_percent_of_the_mean_size": 19.7, "mean_absolute_difference_in_changes_between_members_as_percent_of_their_mean_size": 22.2}, "RPBE against r²SCAN+rVV10": {"on_each_member's_sign": {"agree": 3, "disagree": 0}, "on_each_pair's_order": {"agree": 2, "disagree": 0, "too_close_to_tell": 1}, "mean_difference": -1.65, "mean_absolute_difference_as_percent_of_the_mean_size": 63.0, "mean_absolute_difference_in_changes_between_members_as_percent_of_their_mean_size": 72.2}}}]}